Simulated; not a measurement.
{"formula": "Ta2PtSe4S2", "space_group": "C2/m", "property": "optical response and colour of a metal", "method": {"name": "r²SCAN+rVV10", "program": "dft", "known_error": "In our tests on 21 metals, its reflectance near 633 nm missed the measured one by 4 percentage points in the median, but by 19 to 28 in copper, TiN and AuAl₂, and in an earlier test by 38 in VN."}, "notes": ["The spectrum is that of independent particles, without local fields or spin–orbit coupling. The free electrons' damping isn't calculated, but taken as 0.1 eV. The transitions between bands are smeared by 0.1 eV, and their lifetimes, which would smooth peaks and dips, are left out.", "A reflectance is a flat surface's at normal incidence, and the colour is that of its mirror reflection in daylight. They and ε are means over polarisations. The film is free-standing and has that mean ε, and the sunlight is AM1.5G. The sphere is far smaller than the wavelength, and a value for a range is a mean over photon energy.", "The lowest plasmon is taken as the first energy at which ε₁ rises through zero with an ε₂ under 2, or under 5 if that zero is sharp. The strongest peak of energy loss can lie far higher. Over 8 eV ε₁ often grazes zero, so the plasmon can be many eV wide, and another zero could have counted. Its energy hasn't been tested against measurement."], "caution": "Some of these results are doubtful; see the notes after them.", "values": {"unscreened_plasma_energy_of_free_electrons_eV": 2.31, "least_unscreened_plasma_energy_over_polarisations_eV": 0.32, "polarisation_of_plasmon_and_onset": "in the direction in which the crystal conducts best", "lowest_plasmon_eV": 21.24, "interband_onset_eV": null, "reflectance_percent": {"450 nm": 33, "550 nm": 33, "633 nm": 32, "650 nm": 32}, "permittivity_at_633_nm": {"ε1": 10, "ε2": 5.6}, "interband_ε2": {"0.5 eV": 10, "0.75 eV": 6.3, "1 eV": 4.2, "1.25 eV": 2.9, "1.5 eV": 3.8, "2 eV": 5.6, "3 eV": 8.5, "5 eV": 11}, "colour_CIELAB": {"L*": 64, "a*": -1, "b*": 0, "C*": 1}, "sunlight_absorbed_by_an_opaque_piece_percent": 65, "daylight_through_a_10_nm_film_percent": 47, "width_of_hyperbolic_range_eV": 0.56, "absorption_of_a_small_sphere_in_water_um2_per_um3": {"400 to 700 nm": 7.8, "700 to 1350 nm": 5.5}, "mean_interband_ε2_from_800_to_2500_nm": 5.0}, "structure": {"cell": {"a": 12.41, "b": 3.339, "c": 10.179, "beta": 115.07}, "sites": [["Pt", "2a", 0, 0, 0], ["Ta", "4i", 0.3242, 0, 0.7145], ["Se", "4i", 0.0021, 0, 0.2427], ["Se", "4i", 0.3391, 0, 0.4536], ["S", "4i", 0.2065, 0, 0.1249]], "relaxed_in": "r²SCAN+rVV10", "starting_structure": "a calculated one from the Open Quantum Materials Database"}, "ground_state": {"method": "r²SCAN+rVV10", "program": "dft", "energy_above_hull_meV_per_atom": 13, "magnetic_order": "none"}, "notes_on_the_results": {"notes": ["The free electrons' plasma energy is 2.31 eV (3.9 along b, 0.9 nearly perpendicular to the ab plane and 0.3 at 7° from a). The plasmon is given for light polarised in the direction in which the crystal conducts best. That polarisation's ε₁ first rises through zero at 1.31 eV, but with an ε₂ of 4.8 that is too damped to count as a plasmon. With such a loss a zero counts only if its width is under a fifth of its energy, and this one's width is 0.40 eV. The lowest zero that is sharp, or has little loss, is the plasmon at 21.24 eV.", "Up to 8 eV, the mean ε₂ of the transitions between bands has local peaks of 10 at 0.5 eV, 11 at 3.5 eV and 12 at 4.9 eV. For light polarised in the direction in which the crystal conducts best, the ε₂ of the transitions between bands is already over 1 at 0.3 eV, the lowest energy that is looked at, so no onset is given. A clear window, in which it stays under 1 just above the plasmon, is looked for only where the plasmon lies under 5 eV.", "At 633 nm, by axis, ε is 5.7 + 6.4i along b, 10 + 2.7i along a and 15 + 7.8i perpendicular to the ab plane. Depending on the polarisation, the reflectance runs from 28 to 39%, a contrast of 10 points by the unrounded values.", "Between 0.5 and 5 eV, a small sphere of it in water absorbs with its most prominent peak at 1.23 eV, where its cross-section for each volume is 8.5 μm² per μm³ and ε is −2.2 + 5.3i for the polarisation that absorbs most. By 5 eV that cross-section has risen further, to 35. The sphere's plasmon needs ε₁ near −3.5 and a small ε₂.", "From 0.3 eV, the lowest energy that is looked at, to 0.86 eV the crystal is hyperbolic: ε₁ is negative for one polarisation and positive for another, and in both larger in size than ε₂. The loss matters least at 0.30 eV, where ε is −115 + 65i along b and 9.0 + 1.0i at 25° from a. Its upper end is set by the negative ε₁, and just beyond it ε is −13 + 13i along b.", "Local fields would change ε most for light polarised perpendicular to its layers. Its free electrons move almost only along one direction. Such a metal often opens a gap by a Peierls distortion, which needs a larger cell or less symmetry than the relaxation allows."]}, "run_times": {"this_property": ["r²SCAN+rVV10 single point with independent-particle optics (9 atoms, 400 k-points, 131 bands, k·p interpolation between the k-points): 54 s on 16 vCPUs (AMD EPYC)."]}}